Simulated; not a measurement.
{"formula": "RuRh2Pt", "space_group": "R-3m", "property": "relaxed structure and formation energy", "method": {"name": "r²SCAN", "program": "dft", "known_error": "On alloys and other crystals with few anions or none in our tests, it missed measured formation enthalpies by 0.05 eV per atom and volumes by 1.5% on average. Its competing phases and elements may have used any of our builds. Put on one zero, their energies agreed within 0.13 meV per atom in nine of ten, but about one magnetic run in fifty ended in another state."}, "notes": ["A learned potential took the relaxation's first steps, and DFT finished it. No distortion of lower symmetry was looked for, except any that an order of spins or orbitals brings, so the crystal may be unstable against one.", "The values with spin–orbit coupling rest on a further run, with no atom moved. All the others leave it out.", "The hull is built from a list of measured and predicted phases of these elements, in the same method. Most of those were relaxed by a learned potential and then loosely by DFT, which in a few left the potential's cell as it was.", "In our tests the cohesive energies of 22 transition metals missed by 0.4 eV per atom on average, and a compound carries its elements' errors in proportion.", "The states at the Fermi level are averaged over about 0.1 eV.", "The formation energy is relative to hcp Ru, fcc Rh and fcc Pt."], "structure": {"cell": {"a": 2.701, "c": 26.716}, "sites": [["Ru", "3a", 0, 0, 0], ["Rh", "6c", 0, 0, 0.2537], ["Pt", "3b", 0, 0, 0.5]], "relaxed_in": "r²SCAN", "before_relaxation": {"source": "a calculated one from the Alexandria database", "space_group": "R-3m", "cell": {"a": 2.741, "c": 26.749}, "sites": [["Ru", "3a", 0, 0, 0], ["Rh", "6c", 0, 0, 0.2537], ["Pt", "3b", 0, 0, 0.5]]}}, "values": {"formation_energy_eV_per_atom": -0.024, "energy_above_hull_meV_per_atom": 16, "cohesive_energy_eV_per_atom": 5.74, "band_gap_eV": 0.0, "states_at_fermi_level_per_eV_per_atom": 0.93, "unenhanced_sommerfeld_coefficient_mJ_per_K2_per_mol_of_atoms": 2.19, "density_g_per_cm3": 14.81, "volume_Å3_per_atom": 14.07, "magnetic_order": "none", "formation_energy_with_spin_orbit_eV_per_atom": -0.021, "band_gap_with_spin_orbit_eV": 0.0, "states_at_fermi_level_with_spin_orbit_per_eV_per_atom": 0.94, "dimensions_of_bonding": 3, "is_polar": false, "nearest_neighbours_Å": {"Ru–Rh": 2.64, "Pt–Pt": 2.7}, "neighbours": {"Ru": "6 Rh at 2.64 Å and 6 Ru at 2.70 Å [cuboctahedron]", "Rh": "3 Ru at 2.64 Å, 6 Rh at 2.70 Å and 3 Pt at 2.80 Å [cuboctahedron]", "Pt": "6 Pt at 2.70 Å and 6 Rh at 2.80 Å [cuboctahedron]"}, "lowest_mixture_of_other_formulas": [{"formula": "Ru3Rh5Pt4", "space_group": "Pmm2", "share_of_atoms": 0.75, "formation_energy_eV_per_atom": -0.043, "structure_is_from": "our own calculations"}, {"formula": "RuRh8", "space_group": "I4/mmm", "share_of_atoms": 0.161, "formation_energy_eV_per_atom": -0.002, "structure_is_from": "Alexandria"}, {"formula": "RuRh", "space_group": "P-3m1", "share_of_atoms": 0.089, "formation_energy_eV_per_atom": -0.008, "structure_is_from": "Alexandria"}], "energy_above_that_mixture_meV_per_atom": 10}, "notes_on_the_results": {"notes": ["The crystal lies 16 meV per atom above another structure of this formula, one from our own calculations in space group P4/mmm. That structure has a formation energy of −0.040 eV per atom and 14.0 Å³ per atom, and is listed with 4 atoms in its primitive cell. On its own mesh of k-points, that structure's gap is zero in r²SCAN.", "No lower state came from starting with parallel or opposed spins."]}, "run_times": {"relaxation_and_ground_state": ["The learned potential PET-MAD, first guess at the structure, which DFT may not use (4 atoms): 12 s on 4 vCPUs (Intel Xeon).", "r²SCAN single point, 11 runs: from 3 s (4 atoms, 675 k-points, light settings) to 13 s (8 atoms, 361 k-points, spin-polarised, light settings) on 4 vCPUs (Intel Xeon), summing to 79 s.", "r²SCAN single point, 4 runs (8 atoms, 392 k-points, spin-polarised, light settings): 7 to 13 s each on 16 vCPUs, summing to 39 s.", "r²SCAN relaxation (4 atoms, 784 k-points, 5 steps): 16 s on 4 vCPUs (Intel Xeon).", "r²SCAN relaxation (4 atoms, 3,456 k-points, 5 steps): 13 s on 16 vCPUs (Intel Xeon).", "r²SCAN single point with band energies (4 atoms, 1,024 k-points, bands at 338 k-points): 18 s on 4 vCPUs (Intel Xeon).", "r²SCAN single point with density of states (4 atoms, 2,646 k-points): 26 s on 4 vCPUs (Intel Xeon).", "r²SCAN+SOC single point with density of states (4 atoms, 2,646 k-points): 19 s on 16 vCPUs (Intel Xeon).", "Together these used 29 vCPU-minutes."]}}